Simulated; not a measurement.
{"formula": "Y5PtS4", "space_group": "I4/mmm", "property": "relaxed structure and formation energy", "method": {"name": "r²SCAN", "program": "dft", "known_error": "On compounds other than oxides and halides in our tests, it missed measured formation enthalpies by 0.06 eV per atom and volumes by 1.6% on average. Its competing phases and elements may have used any of our builds. Put on one zero, their energies agreed within 0.13 meV per atom in nine of ten, but about one magnetic run in fifty ended in another state."}, "notes": ["A learned potential took the relaxation's first steps, and DFT finished it. No distortion of lower symmetry was looked for, except any that an order of spins or orbitals brings, so the crystal may be unstable against one.", "The values with spin–orbit coupling rest on a further run, with no atom moved. All the others leave it out.", "The hull is built from a list of measured and predicted phases of these elements, in the same method. Most of those were relaxed by a learned potential and then loosely by DFT, which in a few left the potential's cell as it was.", "In our tests the cohesive energies of 22 transition metals missed by 0.4 eV per atom on average, and a compound carries its elements' errors in proportion.", "The states at the Fermi level are averaged over about 0.1 eV.", "A label such as Y1 counts that element's sites, in the structure's order.", "The formation energy is relative to hcp Y (ferromagnetic in r²SCAN, unlike the real metal; the moments lower that metal by about 40 meV per Y atom), fcc Pt and orthorhombic S₈.", "Our list of phases has no other structure of this formula, so none was compared."], "values": {"formation_energy_eV_per_atom": -2.055, "energy_above_hull_meV_per_atom": 38, "cohesive_energy_eV_per_atom": 5.86, "band_gap_eV": 0.0, "states_at_fermi_level_per_eV_per_atom": 0.49, "unenhanced_sommerfeld_coefficient_mJ_per_K2_per_mol_of_atoms": 1.15, "density_g_per_cm3": 5.81, "volume_Å3_per_atom": 21.94, "magnetic_order": "none", "formation_energy_with_spin_orbit_eV_per_atom": -2.052, "band_gap_with_spin_orbit_eV": 0.0, "states_at_fermi_level_with_spin_orbit_per_eV_per_atom": 0.42, "dimensions_of_bonding": 3, "is_polar": false, "nearest_neighbours_Å": {"Y–S": 2.77, "Y–Pt": 2.78}, "neighbours": {"Y1": "4 Pt at 2.78 Å and 2 S at 2.98 Å", "Y2": "6 S (1 at 2.77, 4 at 2.78 and 1 at 2.79 Å) [YS₆ octahedron]", "Y3": "5 S at 2.78 Å and 1 Pt at 2.86 Å", "Pt": "6 Y (4 at 2.78 and 2 at 2.86 Å) [octahedron]", "S1": "6 Y (1 at 2.77, 4 at 2.78 and 1 at 2.98 Å)", "S2": "6 Y (5 at 2.78 and 1 at 2.79 Å)"}, "shortest_distances_of_other_pairs_Å": {"Y–Y": 3.87, "Pt–Pt": 3.93}, "lowest_mixture_of_other_formulas": [{"formula": "Y6PtS5", "space_group": "C2/m", "share_of_atoms": 0.96, "formation_energy_eV_per_atom": -2.124, "structure_is_from": "Alexandria"}, {"formula": "YPt", "space_group": "Pnma", "share_of_atoms": 0.04, "formation_energy_eV_per_atom": -1.351, "structure_is_from": "the Materials Project"}], "energy_above_that_mixture_meV_per_atom": 38}, "structure": {"cell": {"a": 3.933, "c": 28.367}, "sites": [["Y", "2a", 0, 0, 0], ["Y", "4e", 0, 0, 0.2026], ["Y", "4e", 0, 0, 0.399], ["Pt", "2b", 0, 0, 0.5], ["S", "4e", 0, 0, 0.105], ["S", "4e", 0, 0, 0.3009]], "relaxed_in": "r²SCAN", "before_relaxation": {"source": "a calculated one from the Alexandria database", "space_group": "I4/mmm", "cell": {"a": 3.949, "c": 28.358}, "sites": [["Y", "2a", 0, 0, 0], ["Y", "4e", 0, 0, 0.2025], ["Y", "4e", 0, 0, 0.3979], ["Pt", "2b", 0, 0, 0.5], ["S", "4e", 0, 0, 0.1044], ["S", "4e", 0, 0, 0.3004]]}}, "notes_on_the_results": {"notes": ["Through its 2 S, Y1 shares corners with 10 Y (Y–S–Y 88 to 180°). Through its 6 S, Y2 shares edges with 12 Y, and corners with 6 Y (Y–S–Y 176 to 180°). Through its 5 S, Y3 shares edges with 8 Y, and corners with 9 Y (Y–S–Y 88 to 180°). That count leaves out Pt.", "No lower state came from starting with parallel or opposed spins."]}, "run_times": {"relaxation_and_ground_state": ["The learned potential PET-MAD, first guess at the structure, which DFT may not use (10 atoms): 11 s on 4 vCPUs (AMD EPYC).", "r²SCAN single point, 8 runs (10 atoms): from 9 s (200 k-points, light settings) to 19 s (243 k-points, spin-polarised, light settings) on 4 vCPUs (AMD EPYC), summing to 1.8 min.", "r²SCAN single point, 4 runs (20 atoms, 100 k-points, spin-polarised, light settings): 11 to 24 s each on 16 vCPUs (AMD EPYC), summing to 68 s.", "r²SCAN relaxation (10 atoms, 200 k-points, 5 steps): 7 s on 16 vCPUs (AMD EPYC).", "r²SCAN single point with band energies (10 atoms, 200 k-points, bands at 119 k-points): 8 s on 16 vCPUs (AMD EPYC).", "r²SCAN single point with density of states (10 atoms, 81 k-points, 648-point k-mesh for the density of states): 17 s on 4 vCPUs (AMD EPYC).", "r²SCAN+SOC single point with density of states (10 atoms, 81 k-points, 648-point k-mesh for the density of states): 16 s on 16 vCPUs (AMD EPYC).", "Together these used 35 vCPU-minutes."]}}